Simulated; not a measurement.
{"formula": "TiW", "space_group": "Fd-3m", "property": "dilute substitutional solute", "of": {"solute": "Ba"}, "method": {"name": "r²SCAN supercell, relaxed in a fixed cell and corrected for its strain", "program": "dft", "known_error": "In pure non-magnetic metals, plain r²SCAN missed 22 measured heats of solution by 0.13 eV on average and up to 0.5, 32 changes of volume by 0.6 Å³ and up to 3.8, with transition metals' the worst, and 18 bindings with a vacancy by 0.07 eV and up to 0.2, and all three heats at saturation were 0.3 to 0.7 eV too high; no compound was checked; no magnet was checked in this functional."}, "notes": ["One atom of Ba took the place of one of W or Ti in a ferromagnetic supercell of 64 atoms that repeats every 11.0 Å, and the atoms were relaxed in the fixed cell. Each of two unlike sites was calculated.", "No site between the atoms was calculated. Each relaxation kept its starting symmetry, so a lower form with less would have been missed. Zero-point motion and the entropy of vibrations are left out.", "The values leave out spin–orbit coupling.", "The remaining notes are on the crystal's structure and ground state.", "r²SCAN can give a metal moments that are too large, or that the real one lacks, and can choose the wrong order."], "caution": "Some of these results are doubtful; see the notes after them.", "structure": {"origin_choice": 2, "cell": {"a": 6.366}, "sites": [["Ti", "8a", 0.125, 0.125, 0.125], ["W", "8b", 0.375, 0.375, 0.375]], "relaxed_in": "r²SCAN", "starting_structure": "an ordered model of a disordered alloy, made by putting other elements into a structure from the Materials Project or the Crystallography Open Database and relaxing it with the learned potential PET-OMat"}, "values": {"replaces": "W", "heat_of_solution_from_its_element_eV": 4.87, "chemical_potential_of_the_replaced_atom_for_that_heat_from_its_element_eV": -0.11, "heat_of_solution_at_saturation_eV": 4.87, "change_of_volume_Å3_per_solute_atom": 11.9}, "ground_state": {"method": "r²SCAN", "program": "dft", "energy_above_hull_meV_per_atom": 36, "magnetic_order": "ferromagnetic"}, "notes_on_the_results": {"notes": ["Its heat of solution on W is 4.87 eV, counted from bcc Ba (space group Im-3m). That is for the growth of the host that favours the solute most, with a chemical potential, counted from the element at 0 K, of −0.11 eV for W, in equilibrium with elemental Ti. It would be 5.10 eV on Ti, in the growth that favours each. None of the compounds of Ba that were calculated would form first in that growth, so the heat at saturation is the same. The higher that is, the less dissolves. The host lies 36 meV per atom above its competing phases, which set the chemical potentials. Its own atoms' are on average that much higher, and one element's may be several times that, which would shift the heats.", "Relaxing moves the nearest atoms: 10 Ti by 0.07 Å outwards on average; 4 W by 0.19 Å outwards on average. By the cell's stress and the host's bulk modulus, each atom of Ba would swell the crystal by 11.9 Å³, or 74% of a mean atom's volume. For the fixed cell's strain, 0.05 eV has been taken off its energy there. For so large a misfit, larger cells changed the heats by up to 0.2 eV in our tests. The Ba has next to no moment. It changes the crystal's net moment by −5.21 μB."]}, "run_times": {"this_property": ["Choice of a supercell: 3 s on 16 vCPUs (AMD EPYC).", "r²SCAN single point, 3 runs (4 atoms, 3,456 k-points, spin-polarised): 11 to 12 s each on 4 vCPUs (AMD EPYC), summing to 35 s.", "r²SCAN single point, 2 runs (64 atoms, 6×6×6 k-mesh, spin-polarised): 4.0 to 4.8 min each on 16 vCPUs (AMD EPYC).", "r²SCAN relaxation in a fixed cell, 4 runs (64 atoms, 3×3×3 k-mesh, spin-polarised): from 95 s (3 steps) to 2.5 min (6 steps) on 16 vCPUs (AMD EPYC), summing to 7.7 min.", "Together these used 4.5 vCPU-hours.", "Its runs, timed or not, include those on the perfect crystal, but not any shared ones behind its elements' energies and its competing phases."]}}